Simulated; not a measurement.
{"formula": "VFePd2", "space_group": "P4/mmm", "property": "orbital make-up of the electronic states", "method": {"name": "r²SCAN, with Löwdin's projections of the states", "program": "our DFT code", "known_error": "In our tests on 61 crystals, our DFT code and VASP agreed within 0.05 eV on a centre and 1 point on a share nine times in ten, but another choice of orbitals often changes a share by 10 to 60% of itself, and typically moves a centre by 0.1 eV, or by 0.3 for an early metal's d and 0.7 for a metal's p."}, "notes": ["Our DFT code projects the states on free atoms' orbitals, made orthogonal by Löwdin's method, and our own script averages over energy, so counts and shares are approximate.", "A shell's centre is the mean energy of the middle 80% of its filled states, over all its element's atoms, and its marks are the means around their 10% and 90% points. Its count includes its share of the bonds, so a formally empty shell has one too.", "Energies are from the Fermi level, and states are counted down to −12 eV, or −17 for V 3d. A shell may have gaps between its marks, so its centre is a mean and needn't be a level. Weight in a distant band can pull a mark far out, and the centre too.", "Densities of states are of both spins, and are converged to about 5%, except beside narrow peaks and in dips. Those at the Fermi level are averaged over about 0.1 eV, so beside a steep edge they take in its tail.", "The rest of the states lies in shells that aren't named, such as most elements' outer s, or in no orbital, as between the atoms. Most metals' empty p shells aren't projected on, so their neighbours' counts and shares take in part of that weight.", "The remaining notes are on the crystal's structure and ground state.", "r²SCAN puts the magnetic metals Cr, Fe and Co too low in energy beside many of their compounds, so one that has been made can seem unstable, most of all where that element is among its competing phases.", "r²SCAN can give a metal moments that are too large, or that the real one lacks, and can choose the wrong order."], "values": {"filled_shells": {"V 3d": {"electrons_per_atom": 3.8, "centre_eV": -1.95, "lower_mark_eV": -4.9, "upper_mark_eV": -0.3}, "Fe 3d": {"electrons_per_atom": 6.5, "centre_eV": -3.46, "lower_mark_eV": -5.2, "upper_mark_eV": -1.1}, "Pd 4d": {"electrons_per_atom": 9.3, "centre_eV": -3.76, "lower_mark_eV": -5.4, "upper_mark_eV": -1.8}}, "states_at_the_fermi_level_per_eV_per_atom": 0.6, "mean_states_per_eV_per_atom_in_ranges_from_the_fermi_level": {"−1.5 to 0 eV": 0.76, "−0.3 to 0 eV": 0.67, "0 to 0.3 eV": 0.58, "0 to 1.5 eV": 1.09}, "shares_at_the_fermi_level_percent": {"V 3d": 45, "Pd 4d": 23, "Fe 3d": 23, "the rest": 10}, "states_at_the_fermi_level_per_eV_per_atom_of_its_element": {"V 3d": 1.07, "Fe 3d": 0.54, "Pd 4d": 0.28}}, "structure": {"cell": {"a": 3.833, "c": 3.818}, "sites": [["V", "1a", 0, 0, 0], ["Fe", "1c", 0.5, 0.5, 0], ["Pd", "2e", 0, 0.5, 0.5]], "relaxed_in": "r²SCAN", "starting_structure": "a calculated one from the Alexandria database"}, "ground_state": {"method": "r²SCAN", "program": "our DFT code", "energy_above_hull_meV_per_atom": 5, "magnetic_order": "ferrimagnetic"}, "notes_on_the_results": {"notes": ["Within 1.5 eV of the Fermi level the density of states, per eV and atom and averaged over about 0.1 eV, is highest (1.73) at +1.25 eV. Within 1.5 eV of the Fermi level it is lowest (0.59) at +0.20 eV."]}, "run_times": {"this_property": ["Our DFT code, r²SCAN single point with density of states (4 atoms, 9×9×9 k-mesh, 17×17×17 k-mesh for the density of states, spin-polarised): 62 s on 4 vCPUs (Intel Xeon)."]}}